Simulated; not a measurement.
{"step": "SiH4* + F* → SiH3* + HF*", "face": "Ti₅Si₃(0001)", "about": "Part of a network of reactions for the thermal atomic layer deposition of Ti5Si3 on itself. The slab was cut from the crystal at rev-vdW-DF2's lattice (a = 7.444, c = 5.105 Å), and is 7.7 Å thick, with its lowest 53% of atoms held and Si and Ti outermost. In rev-vdW-DF2 it had the lowest surface energy of 13 endings of 3 low-index faces that aren't polar, each in its smallest cell, at chemical potentials midway between those of the film's equilibria with its two neighbouring solids. It's a magnet in rev-vdW-DF2, with up to 0.3 μB on an atom, and the learned potentials that proposed its structures take no spin. In rev-vdW-DF2's tests of this slab with Cl, CO and an adatom, a finer k-mesh than the energies' moved an energy of adsorption by up to 0.005 eV (0.2%), and more held layers by 0.08 eV (3.8%), where the percentages are of those energies' mean size. The moments lie in the slab's held underside, and the calculated crystal has none. They vary by a few μB a cell with the method and the k-mesh, at little cost in energy. r²SCAN+rVV10 would make the clean slab a stronger magnet, and 10 meV an atom lower than without spin, but that state isn't used.", "method": "Plane-wave PAW DFT in our DFT code. rev-vdW-DF2 made the structures and vibrations, from starts that learned potentials proposed, and r²SCAN+rVV10, optB88-vdW and RPBE are single points on those structures. optB88-vdW is close kin to rev-vdW-DF2, so their agreement shows little, and RPBE has no dispersion, so it binds large fragments too weakly. A star marks what is adsorbed. Each fragment is alone in its cell on a clean face, where a film that grows is crowded and rough. Energies are electronic, with no zero-point energy unless they say so. The slab is Ti54Si36, with its lowest 48 atoms held, in a cell of 1.44 nm² by 25 Å, with a dipole correction. Its k-mesh is 2×2 shifted for structures and 3×3 shifted for energies, which are extrapolated from a Gaussian smearing of 0.2 eV. Each energy had a search for lower electronic states. rev-vdW-DF2's also tested for a magnet, and the other methods have spin only where it found one. Wavenumbers are with the slab held still, so by the reduced mass the stretch of a bond to one of its atoms is too low, by up to about half where that atom is much the lighter. Reactants and products are each at their lowest found, and apart, from runs that aren't among those timed here. For a metal complex that any cycle doses, a whole silane, H2, O2, O3 and N2O, that is only among the forms in which it lands from the gas. Atoms count as bonded within 1.22 times the sum of their covalent radii plus 0.1 Å, and hollows of different stacking aren't told apart.", "search": "The learned potential PET-MAD began 18 scans and 40 guesses with the bonds half made, and refined the lowest, which it also tried at 24 other places. Another learned potential climbed from 32 copies of the lowest tops. DFT tried 2 of the lowest paths, and a lower one may exist. Moves between sites and conformers are taken to be faster than the step. One calculator jumped between all these structures, which is the likely cause of any warning on its trajectory's energy.", "known_errors": ["Against 15 barriers of small molecules on Ru, Rh, Ir and NiAl, derived from measurements (three are those of functionals that match molecular beams, one of them RPBE), the mean absolute error was 0.41 eV (46% of the mean size) in rev-vdW-DF2, 0.50 (55%) in r²SCAN+rVV10, 0.35 (39%) in optB88-vdW and 0.16 (18%) in RPBE. On average rev-vdW-DF2 put the 7 from the gas 0.56 eV (77%) too low, the 5 splittings on the surface 0.29 eV (31%) too low and the 3 recombinations 0.28 eV (22%) too high. In rev-vdW-DF2, 29 differences between them of over 0.2 eV (0.87 on average) were 58% off, and 86% had the right sign. So rev-vdW-DF2 missed our pass mark (0.2 eV and 25%, with differences under 50% off and 85% right in sign). RPBE met it. Trends between faces are barely tested. No measured case had a halogen, a precursor or a large ligand, or was on Mo or a silicide.", "A random 162 steps were searched again on PET-MAD alone, about three times as hard and from another seed. In rev-vdW-DF2 its top was over 0.1 eV lower (about 14% of a typical barrier) in 24, and that much higher in 11. Only 10 of the lower ones were converged saddles that lead to the products, and those were at most 0.5 eV lower.", "As a test of the program alone, VASP made r²SCAN+rVV10 single points on the same structures for 1099 steps of smaller fragments without spin. Its barriers differed from our DFT code's by a mean 0.004 eV (0.6% of their mean size), and by at most 0.03."], "outcome": "The top is a saddle that was converged on DFT's forces, with a negative curvature along its mode. DFT relaxations from its two sides gave the structures before and after it. Those could stop at 0.05 eV/Å, so either may be a shelf and no true minimum.", "top_above_the_reactants_eV": {"rev-vdW-DF2": 3.05, "r²SCAN+rVV10": 3.25, "optB88-vdW": 3.09, "RPBE": 2.77, "range": "0.48 eV, 16% of their mean size (0.20 eV without RPBE)"}, "reaction_energy_eV": {"rev-vdW-DF2": 2.36, "r²SCAN+rVV10": 2.52, "optB88-vdW": 2.4, "RPBE": 2.04, "range": "0.48 eV, 21% of their mean size (0.16 eV without RPBE)", "signs": "agree"}, "rates": {"about": "By transition-state theory, at kT/h over the highest in free energy of the top and the two sides, with no tunnelling, diffusion or count of equivalent paths. Where two fragments meet, a constant is per site, and is to be multiplied by both coverages. The adsorbate's atoms vibrate harmonically on a rigid slab, with imaginary modes and those under 50 cm⁻¹ raised to that, which understates the entropy of what is loosely bound.", "°C": [200, 300, 400], "forward": {"rev-vdW-DF2_zero_point_change_to_the_top_eV": -0.08, "rev-vdW-DF2_prefactor_over_the_top_at_300_°C_per_s": "3.6e+13", "log10_rate_constant_per_s": {"rev-vdW-DF2": [-18.1, -12.5, -8.6], "r²SCAN+rVV10": [-20.2, -14.3, -10.1], "optB88-vdW": [-18.5, -12.9, -8.9], "RPBE": [-15.1, -10.1, -6.5], "range": [5.1, 4.2, 3.6], "range_without_RPBE": [2.1, 1.8, 1.5]}}, "backward": {"rev-vdW-DF2_zero_point_change_to_the_top_eV": -0.09, "rev-vdW-DF2_prefactor_over_the_top_at_300_°C_per_s": "3.6e+12", "log10_rate_constant_per_s": {"rev-vdW-DF2": [6.1, 7.2, 8.1], "r²SCAN+rVV10": [5.7, 6.9, 7.8], "optB88-vdW": [6.2, 7.3, 8.1], "RPBE": [5.8, 7.0, 7.8], "range": [0.5, 0.4, 0.3], "range_without_RPBE": [0.5, 0.4, 0.3]}}}, "in_rev-vdW-DF2": {"apart": {"SiH4*": "Si to 3 Ti; H to 1 Ti (×3)", "F*": "F to 3 Ti", "HF*": "F to 1 Ti", "SiH3*": "Si to 3 Ti; H to 1 Ti (×2)"}, "along_the_path": {"before": {"eV_against_the_top_on_the_structures_mesh": -1.1, "parting_Si1–H2_Å": 1.53, "forming_H2–F6_Å": 2.14, "bonded": "Si to 3 Ti; H to 1 Ti (×3); F to 1 Ti"}, "top": {"eV_against_the_top_on_the_structures_mesh": 0.0, "parting_Si1–H2_Å": 1.89, "forming_H2–F6_Å": 1.13, "bonded": "Si to 3 Ti; H to 1 Ti (×3); F to 1 Ti"}, "after": {"eV_against_the_top_on_the_structures_mesh": -0.44, "parting_Si1–H2_Å": 2.34, "forming_H2–F6_Å": 0.97, "bonded": "Si to 3 Ti; H to 1 Ti (×2); F to 1 Ti"}}, "at_the_top": {"bonds_to_the_slab_Å": {"Si1–Ti(s)": [2.58, 2.58, 2.7], "H2–Ti(s)": [2.02], "H4–Ti(s)": [1.87], "H5–Ti(s)": [1.87], "F6–Ti(s)": [2.14]}, "own_bonds_Å": {"Si1–H2": 1.89, "Si1–H3": 1.51, "Si1–H4": 1.63, "Si1–H5": 1.63, "H2–F6": 1.13}, "bader_charge_e": -1.14, "bader_charges_e": {"Si1": 1.1, "H2": 0.31, "H3": -0.6, "H4": -0.63, "H5": -0.63, "F6": -0.69}, "work_function_eV": {"clean": 4.54, "with_it": 4.77}, "d_band_centre_of_the_bonded_atoms_when_clean_eV": 0.95, "moment_of_the_cell_μB": {"clean": 2.07, "with_it": 1.63}, "largest_move_of_a_slab_atom_Å": 0.35, "wavenumbers_cm-1": "782i 87 113 227 259 291 354 488 518 553 589 647 1334 1358 1398 1430 1469 2061", "structure_Å": "Si1 0.00 0.00 1.77; H2 1.61 0.93 2.14; H3 -0.11 -0.06 3.27; H4 0.10 -1.63 1.68; H5 -1.36 0.90 1.68; F6 2.58 1.49 2.11; Ti(s) 0.20 -1.67 -0.18; Ti(s) -1.35 1.01 -0.19; Ti(s) 1.86 1.07 0.14"}}, "doubts": ["Some of these results are doubtful; see the notes after them."], "notes_on_the_results": {"doubts": ["SiH4* has no spin in r²SCAN+rVV10, which would make the slab a stronger magnet. Its energy includes rev-vdW-DF2's change with spin less the clean slab's, of -0.02 eV.", "SiH4* had the program's warning on its electronic state: unconfirmed state.", "F* has no spin in r²SCAN+rVV10, which would make the slab a stronger magnet. Its energy includes rev-vdW-DF2's change with spin less the clean slab's, of -0.04 eV.", "F* had the program's warning on its electronic state: changed order, unconfirmed state.", "HF* has no spin in r²SCAN+rVV10, which would make the slab a stronger magnet. Its energy includes rev-vdW-DF2's change with spin less the clean slab's, of -0.01 eV.", "HF* had the program's warning on its electronic state: unconfirmed state.", "SiH3* has no spin in r²SCAN+rVV10, which would make the slab a stronger magnet. Its energy includes rev-vdW-DF2's change with spin less the clean slab's, of -0.02 eV.", "SiH3* had the program's warning on its electronic state: unconfirmed state.", "The top has no spin in r²SCAN+rVV10, which would make the slab a stronger magnet. Its energy includes rev-vdW-DF2's change with spin less the clean slab's, of 0.00 eV.", "The top had the program's warning on its electronic state: unconfirmed state."]}, "run_times": ["a search for a fragment's poses with the learned potential PET-MAD (95 atoms): 376 s on 16 vCPUs (AMD EPYC).", "a search for a step's saddles with the learned potential PET-MAD (96 atoms): 1,851 s on 16 vCPUs (Intel Xeon).", "rev-vdW-DF2 search for a saddle and its ends in our DFT code, with the learned potential PET-MAD choosing the steps (96 atoms): 5,522 s on 16 vCPUs (Intel Xeon).", "rev-vdW-DF2 relaxation of a slab in our DFT code (90 atoms): 360 s on 16 vCPUs (AMD EPYC).", "rev-vdW-DF2 single point on a slab in our DFT code, with a search for lower electronic states, 5 runs (90 to 96 atoms): 38 to 9,352 s each on 16 vCPUs (AMD EPYC, Intel Xeon).", "r²SCAN+rVV10 single point on a slab in our DFT code, with a search for lower electronic states, 2 runs (90 to 96 atoms): 334 to 502 s each on 16 vCPUs (Intel Xeon).", "optB88-vdW single point on a slab in our DFT code, with a search for lower electronic states, 2 runs (90 to 96 atoms): 889 to 3,698 s each on 16 vCPUs (AMD EPYC, Intel Xeon).", "RPBE single point on a slab in our DFT code, with a search for lower electronic states, 2 runs (90 to 96 atoms): 1,023 to 1,175 s each on 16 vCPUs (AMD EPYC).", "searches for saddles and their ends with a learned potential, and not DFT (96 atoms): 25 s on one shared H100.", "rev-vdW-DF2 force constants of an adsorbate by finite differences in our DFT code (96 atoms): 2,518 s on 16 vCPUs (Intel Xeon)."]}